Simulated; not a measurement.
{"formula": "Cs5CrCl8", "space_group": "Cmmm", "property": "effective masses", "method": {"name": "r²SCAN+U+rVV10 without spin–orbit coupling or phonons, as the bare bands' conductivity masses, averaged over each edge's carriers at 300 K", "program": "The DFT code and BoltzTraP2 26.3.1"}, "notes": ["A carrier's mass is the harmonic mean over directions.", "The distance to the next band is the least at one k-point, among the states within 0.1 eV of the edge.", "A density-of-states mass is that of one band with both spins which would hold as many carriers.", "The moments are held in their order, which a real crystal may have lost at 300 K. Another order, even of nearly the same energy, can halve or double a heavy mass.", "Values are capped at 50 mₑ. A heavier mass is only rough, and the interpolation's noise can make it far too light.", "These masses can depend strongly on the U, and with the same U two codes differed by a quarter in one of our tests. Real carriers in such a crystal may hop as small polarons, which are left out.", "Coordinates of k are in the reciprocal axes of the conventional cell.", "The remaining notes are on the crystal's structure and ground state.", "In our tests on five chlorides and bromides, the gap in r²SCAN with a U was up to 1.5 eV too narrow.", "r²SCAN+U+rVV10 can choose the wrong magnetic order, or give one to a crystal that really has none."], "caution": "Some of these results are doubtful; see the notes after them.", "structure": {"cell": {"a": 9.697, "b": 13.202, "c": 9.428}, "sites": [["Cs", "2a", 0, 0, 0], ["Cs", "8m", 0.25, 0.25, 0.2548], ["Cr", "2d", 0, 0, 0.5], ["Cl", "4i", 0, 0.2565, 0], ["Cl", "4j", 0, 0.1812, 0.5], ["Cl", "8o", 0.1739, 0, 0.3225]], "relaxed_in": "r²SCAN+U+rVV10 (U = 1 eV on Cr)", "starting_structure": "a guess, made by putting other elements into another crystal's structure, and relaxing or resizing it with learned potentials"}, "values": {"electron_mass_mₑ": "over 50", "electron_masses_by_direction_mₑ": {"along c": "over 50", "along a": "over 50", "along b": "over 50"}, "electron_density_of_states_mass_mₑ": 12, "effective_density_of_conduction_states_at_300_K_per_cm3": 1.1e+21, "conduction_bottom_at": "zone-boundary point k = (0, 1, 0)", "distance_to_the_next_conduction_band_of_its_spin_eV": 0.08, "distance_to_the_conduction_bottom_of_the_other_spin_eV": 1.43, "hole_mass_mₑ": 7.4, "hole_masses_by_direction_mₑ": {"along c": 3.5, "along b": 12, "along a": 27}, "hole_density_of_states_mass_mₑ": 9.1, "effective_density_of_valence_states_at_300_K_per_cm3": 6.9e+20, "valence_top_at": "zone-boundary point k = (0.5, 0.5, 0.5)", "distance_to_the_next_valence_band_of_its_spin_eV": 0.0, "distance_to_the_valence_top_of_the_other_spin_eV": 0.07}, "ground_state": {"method": "r²SCAN+U+rVV10", "program": "dft", "energy_above_hull_meV_per_atom": 89, "magnetic_order": "ferromagnetic", "kind_of_order_is_decided_in_this_method": false}, "notes_on_the_results": {"notes": ["Electrons, whose edge lies at the zone-boundary point k = (0, 1, 0): 120 mₑ along c, 410 along a and 920 along b, with a harmonic mean of 260. Their density-of-states mass, that of one band with both spins which would hold as many carriers as all their valleys do, is 12.1 mₑ. At the edge's own wavevector, the next band of its spin lies 0.11 eV higher. Among the states within 0.1 eV of the edge, that vertical distance falls to about 0.08 eV. The other spin's edge lies about 1.43 eV higher.", "HSE06 puts the valence top at zone-boundary point k = (0, 1, 0.5), so the holes' masses may differ from these.", "The remaining notes are on the crystal's structure and ground state.", "The magnetic order is undecided, since the lowest states are too close to rank with confidence. The spins lie 8.2 Å or more apart and hardly couple, so they would be paramagnetic at all but the lowest temperatures.", "The gap depends on the order: in r²SCAN+U+rVV10 and on the same k-points, another state, with opposed spins and no net moment, has a gap that is 0.05 eV wider."], "on_the_method": {"known_error": "We have no test on magnets or on bands as narrow as its electrons' and holes', whose masses depend strongly on the functional and the U, and whose real carriers often hop as small polarons."}}, "run_times": {"this_property": ["r²SCAN+U+rVV10 single point with band energies, 6 runs (14 atoms, 64 k-points, spin-polarised): from 13 s (bands at 1 k-point) to 2.0 min (bands at 320 k-points) on 16 vCPUs, summing to 6.1 min.", "BoltzTraP2, band interpolation and Boltzmann transport (14 atoms, 25 bands, 211 irreducible k-points): 8 s on 4 vCPUs (AMD EPYC).", "Together these used 98 vCPU-minutes."]}}